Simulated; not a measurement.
{"formula": "AuGeSb", "space_group": "C2", "property": "relaxed structure and formation energy", "method": {"name": "r²SCAN+rVV10", "program": "dft"}, "notes": ["A learned potential took the relaxation's first steps, and DFT finished it. No distortion of lower symmetry was looked for, except any that an order of spins or orbitals brings, so the crystal may be unstable against one.", "The values with spin–orbit coupling rest on a further run, with no atom moved. All the others leave it out.", "The hull is built from a list of measured and predicted phases of these elements, in the same method. Most of those were relaxed by a learned potential and then loosely by DFT, which in a few left the potential's cell as it was.", "In our tests the cohesive energies of 22 transition metals missed by 0.4 eV per atom on average, and a compound carries its elements' errors in proportion.", "The formation energy is relative to fcc Au, diamond Ge and rhombohedral Sb.", "Our list of phases has no other structure of this formula, so none was compared."], "caution": "Some of these results are doubtful; see the notes after them.", "structure": {"cell": {"a": 7.519, "b": 6.579, "c": 6.629, "beta": 117.12}, "sites": [["Au", "4c", 0.2473, 0, 0.2657], ["Ge", "4c", 0.1841, 0.8504, 0.5726], ["Sb", "4c", 0.2107, 0.6232, 0.0974]], "relaxed_in": "r²SCAN+rVV10", "before_relaxation": {"source": "a guess, made by putting other elements into another crystal's structure, and relaxing or resizing it with learned potentials", "space_group": "C2", "cell": {"a": 7.789, "b": 6.589, "c": 6.628, "beta": 116.56}, "sites": [["Au", "4c", 0.2456, 0, 0.2649], ["Ge", "4c", 0.1787, 0.8506, 0.5689], ["Sb", "4c", 0.204, 0.6225, 0.0943]]}}, "values": {"formation_energy_eV_per_atom": -0.02, "energy_above_hull_meV_per_atom": 7, "cohesive_energy_eV_per_atom": 3.58, "band_gap_eV": 0.0, "states_at_fermi_level_per_eV_per_atom": 0.03, "unenhanced_sommerfeld_coefficient_mJ_per_K2_per_mol_of_atoms": 0.07, "density_g_per_cm3": 8.91, "volume_Å3_per_atom": 24.32, "magnetic_order": "none", "formation_energy_with_spin_orbit_eV_per_atom": -0.029, "band_gap_with_spin_orbit_eV": 0.0, "states_at_fermi_level_with_spin_orbit_per_eV_per_atom": 0.03, "dimensions_of_bonding": 3, "is_polar": true, "nearest_neighbours_Å": {"Ge–Ge": 2.48, "Au–Ge": 2.49, "Ge–Sb": 2.66}, "neighbours": {"Au": "2 Ge at 2.49 and 2.50 Å and 2 Sb at 2.68 and 2.69 Å", "Ge": "1 Ge at 2.48 Å, 2 Au at 2.49 and 2.50 Å and 1 Sb at 2.66 Å", "Sb": "1 Ge at 2.66 Å, 2 Au at 2.68 and 2.69 Å and 1 Sb at 2.82 Å"}, "shortest_distances_of_other_pairs_Å": {"Au–Au": 3.65}, "lowest_mixture_of_other_formulas": [{"formula": "AuSb2", "space_group": "Pa-3", "share_of_atoms": 0.5, "formation_energy_eV_per_atom": -0.055, "structure_is_from": "the Materials Project"}, {"formula": "Ge", "share_of_atoms": 0.333}, {"formula": "Au", "share_of_atoms": 0.167}], "energy_above_that_mixture_meV_per_atom": 7}, "notes_on_the_results": {"notes": ["The states at the Fermi level are averaged over about 0.1 eV. Its bands overlap so little that this average may be what gives it most of them, so they and the Sommerfeld coefficient are only rough.", "The relaxed crystal is itself among the listed phases, one built by analogy with a form of AuGeAs.", "No lower state came from starting with parallel spins.", "It has no gap, as the valence and conduction bands overlap, by at least 0.09 eV.", "With spin–orbit coupling it has no gap, as the valence and conduction bands overlap by at least 0.07 eV. Without it there is none, as they overlap by at least 0.09 eV. The two overlaps come from different k-points, so a change in them needn't all be the coupling's.", "Its bands, in r²SCAN+rVV10, touch or overlap only slightly, and that functional can close a real gap."], "on_the_method": {"known_error": "On compounds with a large volume per atom in our tests, it missed measured formation enthalpies by 0.06 eV per atom and volumes by 1.7% on average. Its competing phases and elements may have used any of our builds. Put on one zero, their energies agreed within 0.13 meV per atom in nine of ten, but about one magnetic run in fifty ended in another state."}}, "run_times": {"relaxation_and_ground_state": ["The learned potential PET-MAD, first guess at the structure, which DFT may not use (6 atoms): 12 s on 4 vCPUs (Intel Xeon).", "r²SCAN+rVV10 single point, 2 runs (6 atoms): 13 s (60 k-points, spin-polarised) and 15 s (243 k-points, light settings) on 4 vCPUs (AMD EPYC).", "r²SCAN+rVV10 single point, 3 runs (6 atoms): from 8 s (243 k-points, spin-polarised, light settings) to 10 s (600 k-points) on 16 vCPUs (AMD EPYC), summing to 27 s.", "r²SCAN+rVV10 relaxation (6 atoms, 240 k-points, 6 steps): 13 s on 16 vCPUs (AMD EPYC).", "r²SCAN+rVV10 single point with band energies, 2 runs (6 atoms, 288 k-points): 20 s (bands at 392 k-points) and 36 s (bands at 1,509 k-points) on 16 vCPUs (AMD EPYC).", "r²SCAN+rVV10 single point with band energies, 2 runs (6 atoms, 288 k-points): 21 s (bands at 45 k-points) and 25 s (bands at 54 k-points) on 4 vCPUs (AMD EPYC).", "r²SCAN+rVV10 single point with density of states (6 atoms, 147 k-points, 1,176-point k-mesh for the density of states): 20 s on 16 vCPUs (AMD EPYC).", "r²SCAN+rVV10+SOC single point with density of states (6 atoms, 147 k-points, 1,176-point k-mesh for the density of states): 92 s on 16 vCPUs (AMD EPYC).", "r²SCAN+rVV10+SOC single point with band energies (6 atoms, 147 k-points, bands at 13 k-points): 15 s on 16 vCPUs (AMD EPYC).", "Together these used 65 vCPU-minutes."]}}